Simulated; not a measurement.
{"formula": "Cs2TaCl4F2", "space_group": "C2/m", "property": "a calculation that gave no result", "of": {"calculation": "magnetocrystalline anisotropy", "settings": {"functional": "r2SCAN", "self-consistent": false}}, "method": {"name": "magnetocrystalline anisotropy, for the crystal as relaxed in r²SCAN+rVV10", "program": "dft"}, "notes": ["The remaining notes are on the crystal's structure and ground state.", "Without a U, the gap in r²SCAN+rVV10 of a compound with moments on an open d shell can be several times too narrow.", "The magnetic orders were compared without spin–orbit coupling, which is strong on Ta, and can change which is lowest.", "r²SCAN+rVV10 can choose the wrong magnetic order, or give one to a crystal that really has none."], "structure": {"cell": {"a": 9.613, "b": 10.295, "c": 7.079, "beta": 133.27}, "sites": [["Cs", "4g", 0, 0.221, 0], ["Ta", "2c", 0, 0, 0.5], ["Cl", "4h", 0, 0.2379, 0.5], ["Cl", "4i", 0.2752, 0, 0.9692], ["F", "4i", 0.1624, 0, 0.4338]], "relaxed_in": "r²SCAN+rVV10", "starting_structure": "a calculated one, made by putting other elements into a structure from the Materials Project or the Crystallography Open Database and relaxing it with the learned potential PET-OMat"}, "ground_state": {"method": "r²SCAN+rVV10", "program": "dft", "energy_above_hull_meV_per_atom": 18, "magnetic_order": "antiferromagnetic"}, "notes_on_the_results": {"notes": ["The anisotropy is not settled, since second variation couldn't be solved, and self-consistent runs alone aren't made for an order of so low a symmetry. The finest k-mesh has 30 points, with a smearing of 0.05 eV."]}, "run_times": {"this_calculation": ["r²SCAN single point with force-theorem magnetic anisotropy, stopped by an error (18 atoms, 30 k-points, spin-polarised): 65 s on 16 vCPUs (Intel Xeon).", "r²SCAN single point (18 atoms, 30 k-points, spin-polarised): 18 s on 16 vCPUs (Intel Xeon).", "pymatgen, Ewald sums of magnetic dipoles: 1 s on 4 vCPUs (Intel Xeon).", "Together these used 22 vCPU-minutes."]}}